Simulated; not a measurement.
{"formula": "ScVB4", "space_group": "P6/mmm", "property": "relaxed structure and formation energy", "method": {"name": "r²SCAN", "program": "dft", "known_error": "On alloys and other crystals with few anions or none in our tests, it missed measured formation enthalpies by 0.05 eV per atom and volumes by 1.5% on average. Its competing phases and elements may have used one too. Put on one zero, their energies agreed within 0.13 meV per atom in nine of ten, but about one magnetic run in fifty ended in another state."}, "notes": ["A learned potential took the relaxation's first steps, and DFT finished it. No distortion of lower symmetry was looked for, except any that an order of spins or orbitals brings, so the crystal may be unstable against one.", "The hull is built from a list of measured and predicted phases of these elements, in the same method. Most of those were relaxed by a learned potential and then loosely by DFT, which in a few left the potential's cell as it was.", "In our tests the cohesive energies of 22 transition metals missed by 0.4 eV per atom on average, and a compound carries its elements' errors in proportion.", "The states at the Fermi level are averaged over about 0.1 eV."], "structure": {"cell": {"a": 3.03, "c": 6.617}, "sites": [["Sc", "1a", 0, 0, 0], ["V", "1b", 0, 0, 0.5], ["B", "4h", "1/3", "2/3", 0.2698]], "relaxed_in": "r²SCAN", "before_relaxation": {"source": "a calculated one, made by putting other elements into a structure from the Materials Project or the Crystallography Open Database and relaxing it with the learned potential PET-OMat", "space_group": "P6/mmm", "cell": {"a": 3.046, "c": 6.597}, "sites": [["Sc", "1a", 0, 0, 0], ["V", "1b", 0, 0, 0.5], ["B", "4h", "1/3", "2/3", 0.2691]]}}, "values": {"formation_energy_eV_per_atom": -0.884, "energy_above_hull_meV_per_atom": 0, "cohesive_energy_eV_per_atom": 6.46, "band_gap_eV": 0.0, "states_at_fermi_level_per_eV_per_atom": 0.21, "unenhanced_sommerfeld_coefficient_mJ_per_K2_per_mol_of_atoms": 0.49, "density_g_per_cm3": 4.39, "volume_Å3_per_atom": 8.77, "magnetic_order": "none", "dimensions_of_bonding": 3, "is_polar": false, "nearest_neighbours_Å": {"B–B": 1.75, "V–B": 2.32, "Sc–B": 2.5}, "neighbours": {"Sc": "12 B at 2.50 Å, 6 Sc at 3.03 Å and 2 V at 3.31 Å", "V": "12 B at 2.32 Å, 6 V at 3.03 Å and 2 Sc at 3.31 Å", "B": "3 B at 1.75 Å, 3 V at 2.32 Å and 3 Sc at 2.50 Å"}, "lowest_mixture_of_other_formulas": [{"formula": "Sc2VB6", "space_group": "P6/mmm", "share_of_atoms": 0.75, "formation_energy_eV_per_atom": -0.877, "structure_is_from": "Alexandria"}, {"formula": "VB2", "space_group": "P6/mmm", "share_of_atoms": 0.25, "formation_energy_eV_per_atom": -0.774, "structure_is_from": "the Materials Project"}], "energy_above_that_mixture_meV_per_atom": -32}, "notes_on_the_results": {"notes": ["The formation energy is relative to hcp Sc (ferromagnetic in r²SCAN, unlike the real metal; the moments lower it by about 40 meV per atom), bcc V and α-rhombohedral B.", "Another structure of this formula, one built by analogy with a form of YVB₄, in space group Pbam, lies 75 meV per atom above the crystal.", "The relaxed crystal is itself among the listed phases, one from OQMD.", "No lower state came from starting with parallel or opposed spins.", "Its electrons could fill whole bands, but these overlap the next by at least 1.17 eV."]}, "run_times": {"relaxation_and_ground_state": ["r²SCAN single point, 7 runs: from 6 s (6 atoms, 864 k-points, light settings) to 12 s (12 atoms, 432 k-points, spin-polarised, light settings) on 4 vCPUs (AMD EPYC), summing to 57 s.", "r²SCAN single point, 2 runs (12 atoms, 432 k-points, spin-polarised, light settings): 9 s each on 16 vCPUs (AMD EPYC).", "r²SCAN relaxation (6 atoms, 864 k-points, 6 steps): 18 s on 4 vCPUs (AMD EPYC).", "r²SCAN single point with band energies (6 atoms, 1,014 k-points, bands at 320 k-points): 9 s on 4 vCPUs (AMD EPYC).", "Together these used 10 vCPU-minutes."]}}